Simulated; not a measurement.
{"formula": "Pd2Si", "space_group": "P-62m", "property": "sound speeds, the Debye temperature, and rough estimates of the thermal conductivity", "method": {"name": "Christoffel's equation for sound, starting from the crystal as relaxed in LDA", "program": "dft", "run_in": "LDA", "by_quantity": ["Debye temperature, longitudinal speed of sound, transverse speed of sound: LDA, from the elastic constants"], "in_general": "The elastic constants, from strained cells in the ground state's own method, give the speeds and the Debye temperature. Cahill's model gives the conductivity of a glass, and Slack's formula a rough one for the crystal, with no scattering calculated and the anharmonicity guessed from Poisson's ratio. In our test on 51 measured crystals, with r²SCAN's elastic constants, Slack's was typically off by a factor of 2.6, either way. The ground state's own program gives the stresses. Our own scripts fit the elastic constants to them, and apply the published formulas."}, "values": {"longitudinal_sound_speed_of_a_polycrystal_in_km/s": 5.51, "shear_sound_speed_of_a_polycrystal_in_km/s": 2.47, "Debye_mean_of_the_sound_speeds_in_km/s": 2.72, "highest_sound_speed_in_any_direction_in_km/s": 5.91, "lowest_sound_speed_in_any_direction_in_km/s": 1.79, "acoustic_impedance_of_a_polycrystal_in_MRayl": 54.2, "Debye_temperature_from_the_elastic_constants_in_K": 339, "least_lattice_thermal_conductivity_at_300_K_by_Cahill's_model_in_W/(m_K)": 0.9, "lattice_thermal_conductivity_at_300_K_by_Slack's_formula_in_W/(m_K)": null}, "structure": {"cell": {"a": 6.408, "c": 3.431}, "sites": [["Pd", "3f", 0.393, 0, 0], ["Pd", "3g", 0.7343, 0, 0.5], ["Si", "1a", 0, 0, 0], ["Si", "2d", "1/3", "2/3", 0.5]], "relaxed_in": "LDA", "starting_structure": "a measured one from the Crystallography Open Database"}, "notes_on_the_results": {"notes": ["Sound, from the elastic constants by the DFT code's LDA: in a polycrystal 5.51 km/s lengthwise and 2.47 in shear, from a bulk modulus of 218 GPa, a shear modulus of 60.0 GPa and a density of 9.83 g/cm³. Its acoustic impedance is 54.2 MRayl.", "The three waves' speeds in km/s are 5.42, 3.39 and 2.16 along a; 4.85, 3.39 and 3.39 along c. Over all directions they range from 1.79 to 5.91.", "Debye temperature: 339 K, from a mean speed of 2.72 km/s, which is over the single crystal's directions and weights the slowest waves most.", "Cahill's model gives 0.90 W/(m K) at 300 K for the conductivity that its lattice would have as a glass, which is roughly the least that it could have.", "In LDA it is a metal, whose electrons carry and scatter heat, so Slack's estimate is left out."]}, "run_times": {"this_calculation": ["LDA relaxation in a fixed cell for the elastic constants, 4 runs (9 atoms, 2,420 k-points): from 21 s (4 steps) to 1.7 min (5 steps) on 16 vCPUs, summing to 4.0 min."]}}